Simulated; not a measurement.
{"formula": "TmZnAl", "space_group": "P6_3/mmc", "property": "orbital make-up of the electronic states", "method": {"name": "r²SCAN, with Löwdin's projections of the states", "program": "our DFT code", "known_error": "In our tests on 61 crystals, our DFT code and VASP agreed within 0.05 eV on a centre and 1 point on a share nine times in ten, but another choice of orbitals often changes a share by 10 to 60% of itself, and typically moves a centre by 0.1 eV, or by 0.3 for an early metal's d and 0.7 for a metal's p."}, "notes": ["Our DFT code projects the states on free atoms' orbitals, made orthogonal by Löwdin's method, and our own script averages over energy, so counts and shares are approximate.", "A shell's centre is the mean energy of the middle 80% of its filled states, over all its element's atoms, and its marks are the means around their 10% and 90% points. Its count includes its share of the bonds, so a formally empty shell has one too.", "In our tests against measurement (in arXiv:1505.05245 and arXiv:2007.11150), r²SCAN put the d states of Zn and Cd 1.6 to 3.2 eV too high.", "Energies are from the Fermi level, and states are counted down to −17 eV. A shell may have gaps between its marks, so its centre is a mean and needn't be a level. Weight in a distant band can pull a mark far out, and the centre too.", "Densities of states are of both spins, and are converged to about 5%, except beside narrow peaks and in dips. Those at the Fermi level are averaged over about 0.1 eV, so beside a steep edge they take in its tail.", "The rest of the states lies in shells that aren't named, such as most elements' outer s, or in no orbital, as between the atoms. Most metals' empty p shells aren't projected on, so their neighbours' counts and shares take in part of that weight.", "The d shell of Tm is wide enough to take in part of the neighbours' states, so its weight in the filled states and at the Fermi level can be too high.", "The remaining notes are on the crystal's structure and ground state.", "A real form can lie above another if it is made at high pressure or temperature. DFT can also misrank two forms, as r²SCAN puts rutile above anatase, and hcp Co above bcc.", "Tm is calculated as trivalent, with its 4f electrons held in the core, so their moment and levels are left out. Its PAW file is pslibrary's, regenerated with an added f projector that was set by agreement with VASP."], "caution": "The crystal's structure or ground state is in some doubt; see the notes after the results.", "values": {"filled_shells": {"Tm 5d": {"electrons_per_atom": 2.4, "centre_eV": -2.09, "lower_mark_eV": -5.8, "upper_mark_eV": -0.2}, "Zn 3d": {"electrons_per_atom": 9.9, "centre_eV": -7.39, "lower_mark_eV": -7.6, "upper_mark_eV": -7.2}, "Al 3p": {"electrons_per_atom": 2.8, "centre_eV": -2.27, "lower_mark_eV": -6.0, "upper_mark_eV": -0.5}}, "states_at_the_fermi_level_per_eV_per_atom": 0.6, "mean_states_per_eV_per_atom_in_ranges_from_the_fermi_level": {"−1.5 to 0 eV": 0.59, "−0.3 to 0 eV": 0.62, "0 to 0.3 eV": 0.43, "0 to 1.5 eV": 0.35}, "shares_at_the_fermi_level_percent": {"Tm 5d": 66, "Al 3p": 23, "Zn 3d": 2, "the rest": 10}, "states_at_the_fermi_level_per_eV_per_atom_of_its_element": {"Tm 5d": 1.17, "Zn 3d": 0.027, "Al 3p": 0.42}}, "structure": {"cell": {"a": 4.402, "c": 7.043}, "sites": [["Tm", "2a", 0, 0, 0], ["Zn", "2c", "1/3", "2/3", 0.25], ["Al", "2d", "1/3", "2/3", 0.75]], "relaxed_in": "r²SCAN", "starting_structure": "a calculated one from the Materials Project"}, "ground_state": {"method": "r²SCAN", "program": "our DFT code", "energy_above_hull_meV_per_atom": 16, "magnetic_order_without_4f_moments": "none"}, "notes_on_the_results": {"notes": ["Within 1.5 eV of the Fermi level the density of states, per eV and atom and averaged over about 0.1 eV, is highest (0.70) at −1.35 eV. It stays above half of that from −2.28 to +0.58 eV, which reaches beyond those 1.5 eV. Within 1.5 eV of the Fermi level it is lowest (0.23) at +1.40 eV.", "The remaining notes are on the crystal's structure and ground state.", "Another structure of this formula, one built by analogy with a form of SmZnAl, in space group C2/m, lies 6 meV per atom below the crystal."]}, "run_times": {"this_property": ["Our DFT code, r²SCAN single point with density of states (6 atoms, 405 k-points, 2,890-point k-mesh for the density of states): 17 s on 4 vCPUs (AMD EPYC)."]}}